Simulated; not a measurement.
{"formula": "Tl2NiBr5", "space_group": "I4mm", "property": "relaxed structure and formation energy", "method": {"name": "r²SCAN+U+rVV10 (U = 2.4 eV on Ni)", "program": "our DFT code", "known_error": "On oxides and halides with a U in our tests, it missed measured formation enthalpies by 0.03 eV per atom and volumes by 2% on average. Its competing phases and elements may have used any of our builds. Put on one zero, their energies agreed within 0.13 meV per atom in nine of ten, but about one magnetic run in fifty ended in another state."}, "notes": ["A learned potential took the relaxation's first steps, and DFT finished it. No distortion of lower symmetry was looked for, except any that an order of spins or orbitals brings, so the crystal may be unstable against one.", "The values with spin–orbit coupling rest on a further run, with no atom moved and the spins started along c. All the others leave it out. In our tests on six compounds, our DFT code and VASP differed by 0.01 eV per atom on average in the coupling's effect on the formation energy.", "The hull is built from a list of measured and predicted phases of these elements, in the same method. Most of those were relaxed by a learned potential and then loosely by DFT, which in a few left the potential's cell as it was.", "The energies of the metals with a U, and of O₂, F₂ and Cl₂, each have a shift that is fitted to measured formation enthalpies.", "A label such as Br1 counts that element's sites, in the structure's order.", "The formation energy is relative to hcp Tl, Ni's fitted energy and solid Br₂.", "Our list of phases has no other structure of this formula, so none was compared.", "In our tests on five chlorides and bromides, the gap in r²SCAN with a U was up to 1.5 eV too narrow.", "r²SCAN+U+rVV10 can choose the wrong magnetic order, or give one to a crystal that really has none."], "caution": "Some of these results are doubtful; see the notes after them.", "values": {"formation_energy_eV_per_atom": -0.63, "energy_above_hull_meV_per_atom": 136, "band_gap_eV": 0.16, "gap_is_direct": true, "least_direct_gap_eV": 0.16, "density_g_per_cm3": 5.8, "volume_Å3_per_atom": 31.0, "magnetic_order": "ferromagnetic", "kind_of_order_is_decided_in_this_method": true, "net_moment_μB_per_formula_unit": 1.0, "formation_energy_with_spin_orbit_eV_per_atom": -0.585, "band_gap_with_spin_orbit_eV": 0.12, "dimensions_of_bonding": 3, "is_polar": true, "nearest_neighbours_Å": {"Ni–Br": 2.41, "Tl–Br": 3.42}, "neighbours": {"Tl": "10 Br (4 at 3.42, 4 at 3.49 and 2 at 3.81 Å)", "Ni": "5 Br (4 at 2.41 and 1 at 2.43 Å) [NiBr₅ square pyramid]", "Br1": "1 Ni at 2.43 Å and 4 Tl at 3.81 Å", "Br2": "1 Ni at 2.41 Å and 4 Tl (2 at 3.42 and 2 at 3.49 Å)"}, "lowest_mixture_of_other_formulas": [{"formula": "Tl2Br3", "space_group": "C2/c", "share_of_atoms": 0.625, "formation_energy_eV_per_atom": -0.826, "structure_is_from": "the Materials Project"}, {"formula": "NiBr2", "space_group": "R-3m", "share_of_atoms": 0.375, "formation_energy_eV_per_atom": -0.666, "structure_is_from": "the Materials Project"}], "energy_above_that_mixture_meV_per_atom": 136}, "structure": {"cell": {"a": 7.542, "c": 8.721}, "sites": [["Tl", "4b", 0, 0.5, 0], ["Ni", "2a", 0, 0, 0.2177], ["Br", "2a", 0, 0, 0.9392], ["Br", "8c", 0.2235, 0.2235, 0.2568]], "relaxed_in": "r²SCAN+U+rVV10 (U = 2.4 eV on Ni)", "before_relaxation": {"source": "a calculated one from the Alexandria database", "space_group": "I4mm", "cell": {"a": 7.596, "c": 9.304}, "sites": [["Tl", "4b", 0, 0.5, 0], ["Ni", "2a", 0, 0, 0.2326], ["Br", "2a", 0, 0, 0.9704], ["Br", "8c", 0.22, 0.22, 0.2654]]}}, "notes_on_the_results": {"notes": ["Through its 10 Br, Tl shares faces with 6 Tl and 2 Ni, edges with 2 Ni, and corners with 10 Tl. Through its 5 Br, Ni shares faces with 4 Tl, and edges with 4 Tl.", "Occupations of the d shells' natural orbitals, out of 1 for each spin, with U = 2.4 eV on Ni: Ni, majority 1.00 × 3, 0.99, 0.88 and minority 1.00 × 2, 0.99, 0.37, 0.21.", "The electrons with a U may settle in several states, and this is the lowest that a search found in this cell.", "The band gap is direct, at the zone-boundary point k = (0.5, 0.5, 0). Both edges of the gap belong to the majority spin. Here k is in the reciprocal axes of the conventional cell.", "Spin–orbit coupling changes the gap by at most a third, and on average narrows the direct gaps by under a third of the least one, so the bands are taken not to be inverted by it."]}, "run_times": {"relaxation_and_ground_state": ["The learned potential PET-OMat, first guess at the structure, which DFT may not use (8 atoms): 11 s on 4 vCPUs (AMD EPYC).", "Our DFT code, r²SCAN+U+rVV10 single point, 9 runs: from 9 s (8 atoms, 3×3×3 k-mesh, spin-polarised, light settings) to 30 s (16 atoms, 36 k-points, spin-polarised, light settings) on 4 vCPUs (Intel Xeon), summing to 2.8 min.", "Our DFT code, r²SCAN+U+rVV10 single point, 2 runs (spin-polarised, light settings): 15 s (16 atoms, 48 k-points) and 28 s (32 atoms, 32 k-points) on 16 vCPUs (Intel Xeon).", "Our DFT code, r²SCAN+U+rVV10 relaxation, 5 runs (spin-polarised): from 16 s (8 atoms, 192 k-points, 5 steps) to 3.0 min (32 atoms, 64 k-points, 7 steps) on 16 vCPUs, summing to 4.7 min.", "Our DFT code, r²SCAN+U+rVV10 search for the lowest filling of the orbitals (8 atoms, 16 k-points, spin-polarised, light settings): 34 s on 4 vCPUs (Intel Xeon).", "Our DFT code, r²SCAN+U+rVV10 single point with band energies, 2 runs (8 atoms, 256 k-points, spin-polarised): 10 s (bands at 25 k-points) and 25 s (bands at 61 k-points) on 16 vCPUs (Intel Xeon).", "Our DFT code, r²SCAN+U+rVV10 single point with band energies (8 atoms, 75 k-points, bands at 12 k-points, spin-polarised): 24 s on 4 vCPUs (Intel Xeon).", "Our DFT code, r²SCAN+U+rVV10+SOC single point with band energies, 2 runs (8 atoms, 75 k-points): 11 s (bands at 12 k-points) and 17 s (with a search for the band edges over many further k-points) on 16 vCPUs (Intel Xeon).", "Together these used 2.0 vCPU-hours."]}}